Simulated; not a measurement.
{"formula": "Nb2WSeS5", "space_group": "Cm", "property": "electric field gradients and quadrupole couplings", "method": {"name": "r²SCAN+rVV10", "program": "dft", "known_error": "In our tests on 74 crystals, 83 quadrupole couplings of various elements lay typically 10% from the measured ones, and within 25% four times in five, though small ones can be far off."}, "notes": ["The gradients are for atoms at rest. Vzz is the tensor's principal value of largest size. A coupling is the size of eQVzz/h, for the isotope's tabulated quadrupole moment Q (Stone, IAEA, INDC(NDS)-0833, 2021). A site's number counts its element's sites in the structure's order.", "Spin–orbit coupling is left out, which can move the gradients at and beside W. In our tests it moved some heavy elements' by next to nothing, and Bi's in Bi₂Se₃ by over half.", "We haven't compared a gradient at W with measurement, so the known error doesn't cover it."], "caution": "Some of these results are doubtful; see the notes after them.", "values": {"sites": {"Nb": {"Vzz_1e21_V_per_m2": -5.95, "asymmetry": 0.2, "Vzz_axis": "at 47° to its shortest bond (to S)", "isotope": "93Nb", "quadrupole_coupling_size_MHz": 46.0, "highest_NQR_line_MHz": 7.65}, "W": {"Vzz_1e21_V_per_m2": -18.8, "asymmetry": 0.11}, "Se": {"Vzz_1e21_V_per_m2": -7.97, "asymmetry": 0.84}, "S1": {"Vzz_1e21_V_per_m2": -3.78, "asymmetry": 0.82, "isotope": "33S", "quadrupole_coupling_size_MHz": 6.34, "highest_NQR_line_MHz": 3.51}, "S2": {"Vzz_1e21_V_per_m2": -4.76, "asymmetry": 0.59, "isotope": "33S", "quadrupole_coupling_size_MHz": 7.98, "highest_NQR_line_MHz": 4.21}, "S3": {"Vzz_1e21_V_per_m2": -3.67, "asymmetry": 0.8, "isotope": "33S", "quadrupole_coupling_size_MHz": 6.16, "highest_NQR_line_MHz": 3.39}}}, "structure": {"cell": {"a": 5.739, "b": 9.914, "c": 6.439, "beta": 106.83}, "sites": [["Nb", "4b", 0, 0.1681, 0], ["W", "2a", 0.4927, 0, 0.9992], ["Se", "2a", 0.7335, 0, 0.723], ["S", "2a", 0.9011, 0, 0.2434], ["S", "4b", 0.2527, 0.1631, 0.7492], ["S", "4b", 0.4163, 0.163, 0.2508]], "relaxed_in": "r²SCAN+rVV10", "starting_structure": "a calculated one, made by putting other elements into a structure from the Materials Project or the Crystallography Open Database and relaxing it with the learned potential PET-OMat"}, "ground_state": {"method": "r²SCAN+rVV10", "program": "dft", "energy_above_hull_meV_per_atom": 31, "magnetic_order": "none"}, "notes_on_the_results": {"notes": ["By Löwdin's projections, Nb's d orbitals hold 4.09 electrons, and dxy + dx²−y² − (dxz + dyz)/2 − dz² is +0.04, with z along the axis of Vzz. These counts move charge from anions to cations, so they compare only between sites with like neighbours, and to about 0.03 electron. A positive imbalance makes Vzz more positive, but uneven p orbitals, which aren't counted, often outweigh it.", "At W, Se, S1, S2 and S3, a coarser mesh of k-points may change the gradient by up to a quarter, or by 0.04 × 10²¹ V/m² where it is small.", "Where the asymmetry is near 1, Vzz's sign and axis say little."]}, "run_times": {"this_property": ["r²SCAN+rVV10 single point with electric field gradients, 2 runs (9 atoms): 25 s (1,089 k-points) and 36 s (2,352 k-points) on 16 vCPUs (AMD EPYC).", "r²SCAN+rVV10 single point (9 atoms, 567 k-points): 27 s on 16 vCPUs (AMD EPYC).", "Together these used 23 vCPU-minutes."]}}